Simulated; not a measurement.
{"formula": "MnZrSe3", "space_group": "C2/m", "property": "refractive index and optical absorption", "method": {"name": "r²SCAN by independent particles, moved to HSE06's gap, without excitons, local fields, phonons or spin–orbit coupling", "program": "dft", "known_error": "We have no test on magnets, and in our tests on 54 other crystals with direct gaps over 1.2 eV, it missed the refractive index measured below the gap by 3% on average."}, "notes": ["In a magnet one shift for all transitions is crude, and those within an ion's own shell, which colour many such crystals, are missing.", "HSE06 can hold up moments and open a false gap in a compound that is really a metal, as many with one d electron or a mixed valence are.", "The onsets share the error of HSE06's gap. In our tests on eight chalcogenides of divalent manganese, HSE06 missed the measured gap by 0.3 eV on average, and was about 1 eV too narrow in the one oxide.", "The remaining notes are on the crystal's structure and ground state.", "r²SCAN can choose the wrong magnetic order, or give one to a crystal that really has none."], "caution": "The crystal's structure or ground state is in some doubt; see the notes after the results.", "values": {"refractive_index_at_long_wavelengths": 3.11, "electronic_permittivity": 9.68, "refractive_index_at_589_nm": 3.77, "refractive_index_at_589_nm_by_polarisation": {"at 23° from b": 3.6, "at 34° from c": 3.67, "at 44° from a": 4.04}, "birefringence_at_long_wavelengths": 0.049, "birefringence_at_589_nm": 0.447, "abbe_number": null, "onset_of_direct_absorption_at_1_per_μm_eV": 1.68, "onset_above_band_gap_eV": 0.6, "onset_of_direct_absorption_at_10_per_μm_eV": 1.94, "direct_absorption_at_589_nm_per_μm": 15, "efficiency_of_an_ideal_solar_cell_0.5_μm_thick_by_direct_absorption_percent": 18.8}, "structure": {"cell": {"a": 6.604, "b": 11.887, "c": 6.619, "beta": 109.81}, "sites": [["Mn", "4g", 0, 0.1636, 0], ["Zr", "4h", 0, 0.3391, 0.5], ["Se", "4i", 0.2522, 0, 0.2524], ["Se", "8j", 0.2459, 0.3201, 0.2496]], "relaxed_in": "r²SCAN", "starting_structure": "a calculated one from the Alexandria database"}, "ground_state": {"method": "r²SCAN", "program": "dft", "energy_above_hull_meV_per_atom": 85, "magnetic_order": "antiferromagnetic"}, "notes_on_the_results": {"notes": ["Every transition is moved up by 0.52 eV, which makes the least direct gap 1.07 eV, as in HSE06. That is also its band gap.", "The transition across r²SCAN's least direct gap is forbidden or nearly so: its Kane energy 2|p|²/m is under 0.01 eV. The first transition at that point whose mean Kane energy is 1 eV or more lies 1.84 eV higher.", "Direct absorption that is under 1 per μm, but can still matter in a thick piece, begins at the least direct gap of 1.07 eV.", "Some polarisation reaches 1 per μm at 1.60 eV, and at 1.72 eV all of them do, a spread of 0.12 eV. The first polarisation lies at 12° from b and the last at 36° from a, 83° apart.", "Up to 8 eV, the mean ε₂, smoothed by 0.1 eV, has peaks of 11 at 3.0 eV and 9.2 at 5.4 eV.", "Light of 589 nm lies above the direct gap, so the index there is the real part of a complex one, which we haven't tested and which can change fast with the wavelength. The mean index doesn't rise from 656 nm to 486, where it is 3.87 and 3.78, so it has no Abbe number.", "Sunlight (AM1.5G) offers 44.8 mA/cm² above the band gap of 1.07 eV, of which a film 500 nm thick on a mirror, with no reflection at its front, absorbs 26.6. With only the radiative loss of a perfect absorber with that gap, a film's efficiency would be 18.8%.", "The remaining notes are on the crystal's structure and ground state.", "Without a U, the gap in r²SCAN of a compound with moments on an open d shell can be several times too narrow."]}, "run_times": {"this_property": ["HSE06 single point with band energies (20 atoms, 18 k-points, bands at 8 k-points, spin-polarised): 93 s on 16 vCPUs (AMD EPYC).", "r²SCAN single point with independent-particle optics (20 atoms, 96 k-points, 280 bands, k·p interpolation between the k-points, spin-polarised): 3.4 min on 16 vCPUs (AMD EPYC).", "r²SCAN single point with independent-particle optics (20 atoms, 96 k-points, 1 k-point for the optics, 70 empty bands, spin-polarised): 79 s on 16 vCPUs (AMD EPYC).", "Together these used 1.7 vCPU-hours."]}}